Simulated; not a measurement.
{"formula": "K3CeAc2O6", "space_group": "C2/m", "property": "band gap", "method": {"name": "HSE06, without phonons or spin–orbit coupling", "program": "dft", "known_error": "We have no test on such magnets, and in our tests on 44 magnetic insulators of 3d metals HSE06 missed the measured gap by 0.7 eV on average."}, "notes": ["Spin–orbit coupling, which is left out, splits a partly filled f shell, and may change this gap markedly.", "The remaining notes are on the crystal's structure and ground state.", "r²SCAN+U can choose the wrong magnetic order, or give one to a crystal that really has none."], "caution": "The crystal's structure or ground state is in some doubt; see the notes after the results.", "values": {"band_gap_eV": 2.57, "gap_type": "direct", "valence_top_at": "Γ", "conduction_bottom_at": "Γ", "least_direct_gap_eV": 2.57, "band_gap_with_spin_orbit_eV": null, "sizes_of_the_largest_moments_within_atomic_spheres_μB": {"Ce": 0.94}}, "structure": {"cell": {"a": 6.561, "b": 11.37, "c": 6.62, "beta": 109.24}, "sites": [["K", "2a", 0, 0, 0], ["K", "4g", 0, 0.3383, 0], ["Ce", "2d", 0, 0.5, 0.5], ["Ac", "4h", 0, 0.1669, 0.5], ["O", "4i", 0.2426, 0, 0.695], ["O", "8j", 0.2262, 0.339, 0.696]], "relaxed_in": "r²SCAN+U (U = 1 eV on Ce)", "starting_structure": "a calculated one from the Alexandria database"}, "ground_state": {"method": "r²SCAN+U", "program": "dft", "energy_above_hull_meV_per_atom": 4, "band_gap_eV": 1.26, "band_gap_with_spin_orbit_eV": 1.22, "magnetic_order": "ferromagnetic", "kind_of_order_is_decided_in_this_method": false}, "notes_on_the_results": {"notes": ["Both edges belong to the majority spin.", "HSE06 with spin–orbit coupling isn't set up here for magnets. The change that the coupling makes in r²SCAN+U would leave a gap of 2.53 eV, but what it does to this partly filled shell there needn't hold in HSE06.", "The remaining notes are on the crystal's structure and ground state.", "The magnetic order is undecided, since the lowest states are too close to rank with confidence."]}, "run_times": {"this_property": ["HSE06 single point with band energies (12 atoms, 36 k-points, bands at 3 k-points, spin-polarised): 4.0 min on 32 vCPUs (Intel Xeon)."]}}